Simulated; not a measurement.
{"formula": "Na2BeB2O5", "space_group": "C2/c", "property": "point defect", "of": {"defect": "Li on Be's site"}, "method": {"name": "r²SCAN supercell at one k-point, searched from several starting structures in PBEsol, corrected for its size, and set against HSE06's band edges", "program": "VASP 6.6.1, with our DFT code for the band edges and the permittivity, and pydefect 0.10.1 for the correction", "known_error": "Twenty-four acceptors' levels were 0.26 eV from measured ones on average, and mostly too deep, and localised holes were up to 0.8 eV too deep; formation energies were 0.5 eV off for Schottky and Frenkel pairs, nearly all in halides, and a like calculation of neutral oxygen vacancies was 0.8 eV off."}, "notes": ["Charges from +3 to −1 were calculated, in a supercell of 80 atoms whose images lie 9.7 Å apart. There, at one mean-value k-point, away from Γ, VASP relaxed 14 defect structures with PBEsol, and then, with r²SCAN, the best at each charge that the defect held. A relaxation stops, often at its first step in the second functional, once it is predicted to gain under 4 meV more in the first or 8 meV in the second, and that gain is counted. One that runs out of steps may have up to 50 meV left. The size correction (after Kumagai and Oba) uses a static permittivity of 4.6 to 6.1 by axis.", "The remaining notes are on the crystal's structure and ground state.", "The gap in r²SCAN is typically 20 to 30% too narrow, by our tests."], "caution": "Some of these results are doubtful; see the notes after them.", "structure": {"cell": {"a": 5.782, "b": 8.143, "c": 8.868, "beta": 100.28}, "sites": [["Na", "8f", 0.0148, 0.1948, 0.0749], ["Be", "4e", 0, 0.7904, 0.25], ["B", "8f", 0.1652, 0.4928, 0.6768], ["O", "4e", 0, 0.4267, 0.25], ["O", "8f", 0.1559, 0.3277, 0.6588], ["O", "8f", 0.1697, 0.0888, 0.8722]], "relaxed_in": "r²SCAN", "starting_structure": "a measured one from the Crystallography Open Database"}, "values": {"host_band_gap_eV": 6.76, "stable_charges": [0, -1], "further_charges_may_be_stable": true, "transition_levels": [{"charges": "0/-1", "above_valence_band_eV": 2.63, "below_conduction_band_eV": 4.13, "kind": "hole localised at the defect"}], "formation_energy_with_fermi_level_at_valence_band_top_eV": {"+1": 1.32, "0": 1.11, "-1": 3.75}, "formation_energy_with_fermi_level_in_mid_gap_eV": 0.37, "growth_for_these_energies": {"favours_the_defect": "most", "chemical_potentials_from_elements_at_0_K_eV": {"Li": -2.86, "Be": -5.0}, "in_equilibrium_with": ["O₂ gas at 1000 K and 1 bar", "solid NaBO₂ from the Materials Project", "solid Na₂Li₂B₂O₅"]}, "unpaired_electrons": {"0": 1, "-1": 0}, "capture_of_a_carrier": {"charge_before": 0, "captures": "electron", "zero_phonon_line_eV": 4.13, "relaxation_energy_eV": 1.48, "mean_phonon_energy_meV": 97, "huang_rhys_factor": 15.3, "classical_barrier_to_nonradiative_capture_eV": 1.18, "emission_peak_if_radiative_eV": 2.65, "emission_width_at_300_K_eV": 0.91}}, "ground_state": {"method": "r²SCAN", "program": "our DFT code", "energy_above_hull_meV_per_atom": 0, "magnetic_order": "none"}, "notes_on_the_results": {"notes": ["Aligned by the mean electrostatic potential, HSE06's valence-band top lies 0.84 eV below r²SCAN's, and its conduction-band bottom 0.29 eV above r²SCAN's, whose gap is 5.63 eV with the supercell's settings. Unless it is said below, a deep level stays put while those edges move, so its depth changes by that edge's shift.", "At the level (0/−1) the hole is localised on a pair of O that were 2.38 Å apart. Its energy is taken from the orbital that it empties, in the distorted cell with that orbital filled, since r²SCAN would spread it out, and moves with the valence-band top from r²SCAN to HSE06. It isn't known whether the defect can turn positive, since no starting structure put a second hole into the first one's distortion.", "At a charge of −1, it has 4 O at 1.85 to 1.91 Å, where Be had 4 O at 1.64 Å. At a charge of 0 the defect has the localised hole. It is shared by two O, which close from 2.38 to 2.20 Å and hold 59% and 31% of its orbital.", "At a charge of +1 it or the atoms near it can rearrange, but the best such structure that was found misses being stable by 0.21 eV where it comes nearest: it has 4 O at 1.80 to 1.91 Å, where Be had 4 O at 1.64 Å, and lies 0.4 Å off the site, and 2 O atoms have moved 0.7 Å off their sites, and two O have formed a bond of 1.49 Å.", "At a charge of 0 the defect can capture an electron from the conduction-band bottom, which frees 4.13 eV. The atoms then move, by 2.1 amu^½ Å in mass-weighted distance, and give 1.48 eV to phonons, so the emission peaks at 2.65 eV. Of that relaxation, 0.49 eV is the correction for the cell's size, mostly for the ions' polarisation beyond it. The motion and its forces are only those within the cell. By the forces that set off that motion, the phonons' mean energy is 97 meV, and so the Huang–Rhys factor is 15. That makes the band 0.89 eV wide at half its height in the cold, and 0.91 eV at 300 K. The two states' parabolas cross 1.2 eV up, which is the classical barrier to capture without light. Any error in HSE06's gap passes into these energies. Stiff modes rule the phonons' mean energy, so the Huang–Rhys factor is a lower bound. The electron is taken from its band's edge, though by this method it first traps itself in this crystal, by 0.39 eV, which would lower the zero-phonon line by as much. In our tests in GaN, this method's emission peaks were 0.15 to 0.9 eV too low.", "By this method a hole also traps itself in the perfect crystal, by 1.08 eV, so no more than the rest of its depth binds it to the defect.", "O₂ is taken as no richer than at 1000 K and 1 bar, and all else is at 0 K. With the Fermi level less than 3.01 eV below the conduction-band bottom its energy is below zero, so it would form until it had pushed the Fermi level back.", "Only the nearest neighbours are listed, so longer bonds may be left out. HSE06 often makes so wide a gap too narrow, by a few tenths of an eV or, in the widest, by over 2 eV, so levels may lie further from one edge or both than is given, and one just inside the true gap may be missed. The edges' error also passes into the formation energies of charged states, and of those with a shallow or localised carrier."]}, "run_times": {"this_property": ["Our DFT code, r²SCAN single point (20 atoms, 42 k-points): 16 s on 4 vCPUs (Intel Xeon).", "Our DFT code, HSE06 single point with band energies (20 atoms, 30 k-points, bands at 2 k-points): 78 s on 16 vCPUs (Intel Xeon).", "Our DFT code, r²SCAN single point with band energies (20 atoms, 108 k-points, bands at 4 k-points): 22 s on 4 vCPUs (Intel Xeon).", "Our DFT code, r²SCAN DFPT Γ-point phonons, permittivity and Born charges with their ground state (20 atoms, 42 k-points, further k-points of its own for the field's response): 41 s on 16 vCPUs (Intel Xeon).", "pydefect, finite-size charge corrections, 21 runs: 1 to 2 s each on 4 vCPUs (AMD EPYC), summing to 39 s.", "Its runs, timed or not, include those on the perfect crystal, and any on an element, but not those behind its hull of competing phases."]}}